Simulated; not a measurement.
{"formula": "CsZnPO4", "space_group": "P2_1/c", "property": "relaxed structure and formation energy", "method": {"name": "r²SCAN", "program": "dft", "known_error": "On oxides and halides in our tests, it missed measured formation enthalpies by 0.07 eV per atom and volumes by 1% on average. Its competing phases and elements may have used any of our builds. Put on one zero, their energies agreed within 0.13 meV per atom in nine of ten, but about one magnetic run in fifty ended in another state."}, "notes": ["A learned potential took the relaxation's first steps, and DFT finished it. No distortion of lower symmetry was looked for, except any that an order of spins or orbitals brings, so the crystal may be unstable against one.", "The hull is built from a list of measured and predicted phases of these elements, in the same method. Most of those were relaxed by a learned potential and then loosely by DFT, which in a few left the potential's cell as it was.", "A label such as Cs1 counts that element's sites, in the structure's order.", "The formation energy is relative to bcc Cs, hcp Zn, black P (measured enthalpies usually start from red P or else from white P, which lies higher) and O₂ molecules.", "The gap in r²SCAN is typically 20 to 30% too narrow, by our tests."], "structure": {"cell": {"a": 9.223, "b": 5.448, "c": 18.541, "beta": 90.27}, "sites": [["Cs", "4e", 0.1894, 0.2125, 0.2509], ["Cs", "4e", 0.2909, 0.2435, 0.4966], ["Zn", "4e", 0.0851, 0.7493, 0.5878], ["Zn", "4e", 0.4118, 0.7105, 0.3331], ["P", "4e", 0.0825, 0.749, 0.9037], ["P", "4e", 0.4077, 0.7127, 0.1551], ["O", "4e", 0.0156, 0.0501, 0.631], ["O", "4e", 0.0398, 0.5009, 0.3704], ["O", "4e", 0.0593, 0.7481, 0.485], ["O", "4e", 0.242, 0.6914, 0.8872], ["O", "4e", 0.2899, 0.6921, 0.6029], ["O", "4e", 0.3516, 0.7325, 0.2329], ["O", "4e", 0.441, 0.0578, 0.6363], ["O", "4e", 0.4544, 0.1308, 0.8553]], "relaxed_in": "r²SCAN", "before_relaxation": {"source": "a calculated one from the Materials Project", "space_group": "P2_1/c", "cell": {"a": 9.19, "b": 5.432, "c": 18.46, "beta": 90.35}, "sites": [["Cs", "4e", 0.19, 0.2159, 0.251], ["Cs", "4e", 0.2914, 0.243, 0.4968], ["Zn", "4e", 0.084, 0.7471, 0.5877], ["Zn", "4e", 0.4121, 0.7136, 0.3332], ["P", "4e", 0.0826, 0.7472, 0.9033], ["P", "4e", 0.4075, 0.7165, 0.1547], ["O", "4e", 0.016, 0.0487, 0.6312], ["O", "4e", 0.0406, 0.5027, 0.3698], ["O", "4e", 0.0591, 0.7484, 0.4847], ["O", "4e", 0.2418, 0.688, 0.8869], ["O", "4e", 0.2892, 0.6877, 0.6028], ["O", "4e", 0.3526, 0.7367, 0.2327], ["O", "4e", 0.4405, 0.0538, 0.6359], ["O", "4e", 0.4544, 0.1274, 0.856]]}}, "values": {"formation_energy_eV_per_atom": -2.316, "energy_above_hull_meV_per_atom": 0, "cohesive_energy_eV_per_atom": 4.73, "band_gap_eV": 4.77, "gap_is_direct": true, "least_direct_gap_eV": 4.77, "density_g_per_cm3": 4.18, "volume_Å3_per_atom": 16.64, "magnetic_order": "none", "dimensions_of_bonding": 3, "is_polar": false, "nearest_neighbours_Å": {"P–O": 1.52, "Zn–O": 1.92, "Cs–O": 3.03}, "neighbours": {"Cs1": "10 O at 3.03 to 3.64 Å [3 more O at 4.14 to 4.25 Å]", "Cs2": "11 O at 3.10 to 3.72 Å and 3 Zn (1 at 3.71, 1 at 3.75 and 1 at 3.80 Å) [1 more O at 3.87 Å]", "Zn1 and Zn2": "4 O at 1.92 to 1.95 Å [ZnO₄ tetrahedron, angles 103 to 116°]", "P1 and P2": "4 O at 1.52 to 1.55 Å", "O1, O6, O7 and O8": "1 P at 1.54 to 1.55 Å, 1 Zn at 1.93 to 1.94 Å (P–O–Zn 128 to 143°) and 2 Cs at 3.03 to 3.39 Å", "O2, O3 and O4": "1 P at 1.52 to 1.55 Å, 1 Zn at 1.92 to 1.95 Å (P–O–Zn 127 to 165°) and 3 Cs at 3.05 to 3.71 Å", "O5": "1 P at 1.54 Å, 1 Zn at 1.93 Å (P–O–Zn 136°) and 3 Cs (1 at 3.14, 1 at 3.59 and 1 at 3.64 Å)"}, "shortest_distances_of_other_pairs_Å": {"Cs–P": 3.72}, "lowest_mixture_of_other_formulas": [{"formula": "CsZn4(PO4)3", "space_group": "Pccn", "share_of_atoms": 0.571, "formation_energy_eV_per_atom": -2.197, "structure_is_by_analogy": true}, {"formula": "Cs4P2O7", "space_group": "P6_3/mmc", "share_of_atoms": 0.371, "formation_energy_eV_per_atom": -2.413, "structure_is_by_analogy": true}, {"formula": "ZnO", "space_group": "P6_3mc", "share_of_atoms": 0.057, "formation_energy_eV_per_atom": -1.636, "structure_is_from": "the Materials Project"}], "energy_above_that_mixture_meV_per_atom": -71}, "measured": ["Measured: volume 16.50 Å³/atom (diffraction)."], "notes_on_the_results": {"notes": ["Through its 4 O, each Zn shares corners with 4 P. Through its 4 O, each P shares corners with 4 Zn. That count leaves out Cs.", "Another structure of this formula, one from the Materials Project in space group Pna2_1, lies 2 meV per atom above the crystal, which counts as a tie, and has nearly the same volume.", "The relaxed crystal is itself among the listed phases, one from the Materials Project, and the Materials Project or the COD lists a sample in its space group.", "No moments survive from a start with parallel spins.", "The band gap is direct, at Γ."]}, "run_times": {"relaxation_and_ground_state": ["The learned potential PET-MAD, first guess at the structure, which DFT may not use (56 atoms): 27 s on 4 vCPUs (AMD EPYC).", "r²SCAN single point, 2 runs (56 atoms): 16 s (12 k-points, spin-polarised) and 34 s (40 k-points) on 16 vCPUs (Intel Xeon).", "r²SCAN relaxation (56 atoms, 12 k-points, 4 steps): 13 s on 16 vCPUs (Intel Xeon).", "r²SCAN single point with band energies, 2 runs (56 atoms, 12 k-points): 17 s (bands at 10 k-points) and 48 s (bands at 60 k-points) on 16 vCPUs (Intel Xeon).", "Together these used 36 vCPU-minutes."]}}